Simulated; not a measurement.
{"formula": "YScPd2Ga2", "space_group": "P-3m1", "property": "Bader charges", "method": {"name": "r²SCAN, with Bader's analysis of the density", "program": "our DFT code", "known_error": "In our tests on over 100 crystals, our DFT code's and VASP's mean charges of an element differed by 0.01 e in the median, and by about 0.3 e at most, in perchlorates, where our DFT code's match a calculation with all the electrons."}, "notes": ["A Bader charge is not an oxidation state: in a salt it's usually smaller, and in an alloy it also counts how the atoms share the space.", "Our own script averages the atoms' charges, and gives any maximum of the density on a bond between two like atoms of a non-metal or metalloid to those atoms.", "Electrons between the atoms, as in an electride, count as an atom's unless the density has a maximum there."], "structure": {"cell": {"a": 4.413, "c": 6.626}, "sites": [["Y", "1a", 0, 0, 0], ["Sc", "1b", 0, 0, 0.5], ["Pd", "2d", "1/3", "2/3", 0.2832], ["Ga", "2d", "1/3", "2/3", 0.7182]], "relaxed_in": "r²SCAN", "starting_structure": "a calculated one from the Alexandria database"}, "values": {"mean_charges_e": {"Y": 1.75, "Sc": 1.58, "Pd": -1.35, "Ga": -0.31}, "mean_basin_volumes_Å3": {"Y": 15.8, "Sc": 10.9, "Pd": 24.0, "Ga": 18.6}}, "ground_state": {"method": "r²SCAN", "program": "our DFT code", "energy_above_hull_meV_per_atom": 8, "magnetic_order": "none"}, "run_times": {"this_property": ["Our DFT code, r²SCAN single point with Bader charges (6 atoms, 972 k-points): 20 s on 4 vCPUs (AMD EPYC)."]}}